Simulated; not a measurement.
{"formula": "CaV3O5", "space_group": "P2_1/m", "property": "phonon spectrum", "method": {"name": "harmonic phonons by finite displacements in r²SCAN+U", "program": "Our DFT code for the forces and phonopy 4.13 for the interpolation, with our own scripts for the force constants and sums", "known_error": "In our tests of r²SCAN, 11 of 136 crystals with a measured structure had an imaginary mode, and in 7 crystals whose lowest mode was at 20i to 73i cm⁻¹, VASP's lay within 9 cm⁻¹ of it."}, "notes": ["The force constants are from frozen waves at 12 distinct wavevectors, on a superlattice that is at least 10 Å across.", "The LO–TO splitting is from Born charges and ε∞ found by perturbation theory in our DFT code with PBEsol+U, on the crystal as relaxed in PBEsol+U, with a U of 2.4 eV on V, so the longitudinal modes and the highest frequency are less sure than the rest.", "The zone's boundary is listed only where a wave doubles the cell.", "The dispersion's lines are in the reciprocal axes of the conventional cell, and run from Γ up to the wave that doubles the primitive cell. A point with * is interpolated, which is least sure for the lowest branches, and can make a real mode imaginary. At ζ = 0 the longitudinal modes have their shift for that direction.", "A negative frequency is an imaginary one.", "Wavevectors q are in the reciprocal axes of the conventional cell.", "The remaining notes are on the crystal's structure and ground state.", "In our tests on oxides, the gap in r²SCAN with a U missed measured ones by 0.5 eV on average, and was about as often too wide as too narrow.", "r²SCAN+U can choose the wrong magnetic order, or give one to a crystal that really has none.", "With a U, an order of the d orbitals can distort a crystal far more than it really does."], "caution": "Some of these results are doubtful; see the notes after them.", "values": {"has_imaginary_modes": true, "most_imaginary_frequency_cm-1": -89, "most_imaginary_at": "q = (1/2, 0, 0)", "highest_frequency_cm-1": 644, "optical_frequencies_at_gamma_cm-1": [71, 97, 103, 113, 124, 134, 159, 177, 181, 201, 209, 211, 216, 228, 233, 268, 276, 281, 295, 300, 312, 340, 342, 345, 361, 363, 380, 411, 418, 429, 430, 437, 442, 442, 453, 460, 462, 463, 467, 476, 477, 479, 497, 502, 506, 508, 521, 558, 585, 615, 640], "frequencies_at_zone_boundary_cm-1": {"q = (1/2, 0, 0)": [-89, 159, 164, 168, 178, 188, 195, 205, 208, 214, 214, 222, 226, 233, 241, 247, 260, 268, 292, 298, 304, 314, 315, 326, 348, 364, 371, 385, 420, 422, 425, 426, 430, 431, 432, 435, 444, 454, 456, 462, 462, 467, 474, 481, 482, 489, 493, 500, 504, 513, 531, 551, 552, 558], "q = (0, 0, 1/2)": [-75, 106, 132, 135, 142, 146, 153, 154, 162, 169, 173, 177, 181, 184, 188, 196, 213, 217, 229, 253, 259, 272, 301, 314, 349, 356, 363, 368, 376, 377, 418, 419, 426, 427, 435, 438, 443, 446, 456, 458, 461, 472, 480, 485, 487, 510, 515, 528, 533, 544, 556, 561, 600, 618], "q = (1/2, 0, 1/2)": [-5, 132, 158, 160, 168, 176, 188, 188, 201, 204, 218, 219, 222, 243, 244, 246, 265, 272, 294, 298, 300, 300, 333, 340, 340, 350, 371, 376, 418, 420, 420, 424, 425, 430, 433, 437, 444, 449, 459, 460, 463, 467, 469, 473, 478, 481, 491, 504, 509, 510, 528, 530, 547, 556], "q = (0, 1/2, 0)": [53, 53, 56, 56, 102, 102, 127, 127, 145, 145, 160, 160, 209, 209, 222, 222, 248, 248, 276, 276, 295, 295, 302, 302, 340, 340, 362, 362, 378, 378, 414, 414, 430, 430, 438, 438, 449, 449, 461, 461, 469, 469, 476, 476, 497, 497, 507, 507, 532, 532, 602, 602, 643, 643], "q = (0, 1/2, 1/2)": [76, 76, 132, 132, 143, 143, 150, 150, 168, 168, 176, 176, 178, 178, 190, 190, 222, 222, 225, 225, 281, 281, 302, 302, 352, 352, 368, 368, 376, 376, 419, 419, 427, 427, 436, 436, 444, 444, 458, 458, 468, 468, 480, 480, 495, 495, 524, 524, 537, 537, 560, 560, 610, 610], "q = (1/2, 1/2, 0)": [81, 81, 165, 165, 183, 183, 204, 204, 211, 211, 223, 223, 226, 226, 244, 244, 265, 265, 294, 294, 311, 311, 319, 319, 356, 356, 379, 379, 421, 421, 428, 428, 430, 430, 433, 433, 449, 449, 461, 461, 462, 462, 472, 472, 486, 486, 497, 497, 516, 516, 533, 533, 558, 558], "q = (1/2, 1/2, 1/2)": [92, 92, 162, 162, 173, 173, 190, 190, 207, 207, 212, 212, 236, 236, 245, 245, 267, 267, 296, 296, 300, 300, 332, 332, 351, 351, 373, 373, 420, 420, 420, 420, 431, 431, 435, 435, 443, 443, 459, 459, 466, 466, 472, 472, 479, 479, 496, 496, 514, 514, 524, 524, 553, 553]}, "dispersion_cm-1": {"(ζ, 0, 0)": {"ζ = 0": [0, 0, 0, 71, 97, 103, 113, 124, 147, 159, 177, 181, 201, 209, 211, 216, 228, 233, 268, 276, 282, 295, 303, 312, 340, 342, 345, 363, 364, 380, 411, 429, 430, 437, 440, 442, 442, 459, 460, 463, 467, 476, 477, 479, 495, 502, 506, 508, 521, 558, 585, 586, 624, 640], "ζ = 1/4*": [41, 117, 130, 143, 149, 152, 170, 177, 180, 198, 202, 215, 224, 232, 237, 254, 255, 258, 264, 265, 274, 284, 291, 325, 338, 344, 349, 354, 400, 404, 415, 418, 421, 428, 437, 440, 448, 452, 458, 459, 468, 475, 478, 481, 496, 500, 503, 504, 509, 546, 549, 571, 582, 604], "ζ = 1/2": [-89, 159, 164, 168, 178, 188, 195, 205, 208, 214, 214, 222, 226, 233, 241, 247, 260, 268, 292, 298, 304, 314, 315, 326, 348, 364, 371, 385, 420, 422, 425, 426, 430, 431, 432, 435, 444, 454, 456, 462, 462, 467, 474, 481, 482, 489, 493, 500, 504, 513, 531, 551, 552, 558]}, "(0, ζ, 0)": {"ζ = 0": [0, 0, 0, 85, 100, 113, 119, 124, 134, 159, 177, 181, 201, 210, 211, 216, 228, 256, 276, 281, 292, 295, 300, 312, 340, 342, 361, 363, 376, 380, 411, 418, 429, 430, 437, 442, 444, 453, 462, 463, 464, 467, 476, 479, 497, 497, 506, 508, 521, 551, 585, 615, 632, 640], "ζ = 1/4*": [26, 29, 51, 76, 82, 117, 130, 133, 140, 146, 156, 178, 202, 211, 217, 225, 235, 254, 269, 288, 290, 295, 300, 308, 340, 342, 361, 363, 377, 379, 412, 417, 430, 430, 437, 440, 446, 452, 461, 461, 466, 468, 476, 478, 497, 497, 506, 508, 524, 544, 592, 610, 637, 643], "ζ = 1/2": [53, 53, 56, 56, 102, 102, 127, 127, 145, 145, 160, 160, 209, 209, 222, 222, 248, 248, 276, 276, 295, 295, 302, 302, 340, 340, 362, 362, 378, 378, 414, 414, 430, 430, 438, 438, 449, 449, 461, 461, 469, 469, 476, 476, 497, 497, 507, 507, 532, 532, 602, 602, 643, 643]}, "(0, 0, ζ)": {"ζ = 0": [0, 0, 0, 71, 97, 103, 113, 124, 156, 159, 177, 181, 209, 211, 211, 216, 231, 233, 268, 276, 284, 295, 302, 312, 340, 342, 345, 363, 363, 380, 411, 418, 429, 430, 437, 442, 442, 456, 460, 463, 467, 476, 477, 479, 497, 502, 506, 508, 521, 558, 577, 585, 615, 640], "ζ = 1/4*": [21, 66, 84, 96, 116, 118, 120, 137, 161, 172, 176, 190, 198, 200, 209, 210, 215, 220, 234, 261, 275, 291, 292, 320, 341, 354, 362, 363, 369, 380, 415, 419, 429, 432, 436, 441, 442, 446, 458, 460, 469, 472, 476, 484, 487, 502, 512, 520, 529, 559, 559, 593, 595, 617], "ζ = 1/2": [-75, 106, 132, 135, 142, 146, 153, 154, 162, 169, 173, 177, 181, 184, 188, 196, 213, 217, 229, 253, 259, 272, 301, 314, 349, 356, 363, 368, 376, 377, 418, 419, 426, 427, 435, 438, 443, 446, 456, 458, 461, 472, 480, 485, 487, 510, 515, 528, 533, 544, 556, 561, 600, 618]}}, "density_of_states": {"bin_width_cm-1": 40, "percent_of_modes": [0, 1, 3, 6, 9, 9, 8, 7, 7, 4, 12, 15, 9, 5, 3, 1, 0], "percent_imaginary": 0.5}, "mean_frequency_cm-1": null, "zero_point_energy_meV_per_atom": null, "vibrational_entropy_J_per_K_mol_atoms": null, "isochoric_heat_capacity_J_per_K_mol_atoms": null}, "structure": {"cell": {"a": 3.021, "b": 12.601, "c": 5.171, "beta": 105.33}, "sites": [["Ca", "2e", 0.4722, 0.25, 0.9639], ["V", "2a", 0, 0, 0], ["V", "4f", 0.2716, 0.6089, 0.539], ["O", "2e", 0.8116, 0.25, 0.619], ["O", "4f", 0.0904, 0.1408, 0.2037], ["O", "4f", 0.3643, 0.0485, 0.7135]], "relaxed_in": "r²SCAN+U (U = 1 eV on V)", "starting_structure": "a calculated one from the Open Quantum Materials Database"}, "ground_state": {"method": "r²SCAN+U", "program": "our DFT code", "energy_above_hull_meV_per_atom": 16, "magnetic_order": "antiferromagnetic"}, "notes_on_the_results": {"notes": ["There are imaginary modes at 4 of the 12 wavevectors that were calculated. The lowest calculated mode is 89i cm⁻¹ at q = (1/2, 0, 0). It has 78% of its kinetic energy on V and 20% on O. V moves furthest. So the crystal would distort at 0 K, unless zero-point motion prevents it. Heat can make such a structure stable, which harmonic phonons can't show.", "The optical frequencies at Γ are without the shift of the longitudinal modes, which takes none above the highest.", "The sums over the modes don't count as values, since they need every mode to be real. With every imaginary mode, which is 0.5% of all, taken as a real one of the same size, the sums over the zone give a mean frequency of 348 cm⁻¹, a zero-point energy of 64.7 meV per atom, and at 298 K an entropy of 17.9 and a heat capacity of 19.5 J/(K·mol of atoms).", "The forces are those of its calculated antiferromagnetic order at 0 K.", "Its d or f orbitals are ordered, and how its modes split depends on which of their states the search found.", "The remaining notes are on the crystal's structure and ground state.", "The crystal's relaxation began in space group Cmcm with 18 atoms in the primitive cell, and didn't keep that symmetry."]}, "run_times": {"this_property": ["Our DFT code, r²SCAN+U single point, 195 runs (spin-polarised): from 53 s (36 atoms, 160 k-points) to 10 min (72 atoms, 80 k-points) on 16 vCPUs, summing to 14 h.", "Our DFT code, PBEsol+U single point, 2 runs (36 atoms, 24 k-points, spin-polarised): 31 s each on 4 vCPUs (AMD EPYC).", "Our DFT code, PBEsol+U single point (36 atoms, 96 k-points, spin-polarised): 24 s on 16 vCPUs (AMD EPYC).", "Our DFT code, PBEsol+U search for the lowest filling of the orbitals (36 atoms, 10 k-points, spin-polarised, light settings): 3.1 min on 4 vCPUs (AMD EPYC).", "Our DFT code, PBEsol+U relaxation (36 atoms, 60 k-points, spin-polarised, 9 steps): 50 s on 16 vCPUs (AMD EPYC).", "Our DFT code, PBEsol+U single point with band energies, 2 runs (36 atoms, 96 k-points, spin-polarised): 35 s (bands at 25 k-points) and 82 s (bands at 124 k-points) on 16 vCPUs (AMD EPYC).", "Our DFT code, PBEsol+U DFPT permittivity and Born charges with their ground state (36 atoms, 96 k-points, further k-points of its own for the field's response, spin-polarised): 4.0 min on 16 vCPUs (AMD EPYC).", "phonopy, phonon spectrum and thermal properties from given force constants (18 atoms): 5 s on 4 vCPUs (AMD EPYC).", "phonopy, phonon density of states from given force constants (18 atoms): 3 s on 4 vCPUs (AMD EPYC).", "phonopy, phonon dispersion from given force constants (18 atoms): 2 s on 4 vCPUs (AMD EPYC).", "Together these used 234 vCPU-hours."]}}